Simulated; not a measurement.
{"material": "amorphous Al₀.₆Ga₀.₄O₀.₉₁N₀.₃₉ on GaN", "family": "amorphous insulators on GaN and silicon carbide", "design": {"channel": "GaN", "host": "Al", "guest": "Ga", "share": 0.4, "nitrogen": 0.3}, "what": "one periodic stack of amorphous Al₀.₆Ga₀.₄O₀.₉₁N₀.₃₉ and GaN(0001), with two interfaces", "formula": "Al36Ga144H18N146O60", "method": "Quenched from the melt with the learned potential PET-MAD, and partly relaxed in r²SCAN with the channel's inner planes held. The barriers use this stack's line-up, HSE06 edges for the channel, and dielectric-dependent PBE0 edges for the vibrating glass. The channel is two mirrored halves, whose backs are capped with hydrogen and face each other across a gap.", "check_against_measurements": {"summary": "Barriers for holes were compared with 18 photoemission values from three groups, mostly of simple oxides on GaN. A change of insulator within one group's values was 0.63 eV off, against 1.03 eV for predicting no change, but among the metal oxides alone it was hardly better than predicting no change. Barriers for electrons failed the same check (1.6 eV off, no better than no change), and oxynitrides, the interface's own dipole and the other properties are unchecked.", "properties": {"barrier for holes": {"bar": "missed, with an error in a change of 0.63 eV, where 0.5 was allowed and predicting no change gives 1.03", "least_change_taken_as_resolved": "0.65 eV"}}, "failed": {"barrier for electrons": "an error in a change of 1.63 eV, against a bar of 0.50 and 1.60 for predicting no change"}}, "known_limit": "Against 12 measured cases on GaN and SiC, ten of this method's conduction edges were within about 0.8 eV, as often high as low. MgO's was about 3 eV too low, and that of an oxide of Al and Ti 1.5 eV too high. So a change in the barrier for electrons between insulators was no better than predicting none.", "caveats": ["By our own rule, a cell is partly crystallised if its cations' strongest Bragg peak is over half a perfect crystal's. Glassy ones have 0.15 to 0.4 of it, and some lie between.", "The hybrid's gaps of these glasses can miss those of real films by about 2 eV either way. Silica's is 9.9 eV against a measured 8.9 (Afanas'ev and Stesmans, 2000), and MgO's barriers on GaN are 2.3 eV for holes and 0.1 for electrons, against a measured 1.2 and 2.8 (Supardan and colleagues, 2019)."], "against_photoemission": "This very pair wasn't compared. In the check's Al₂O₃ on GaN, the insulator's conduction edge over the channel's valence edge is 0.13 eV above the median of 3 series of measurements (whose values span 0.8 eV), and the barrier for holes is within 0.1 eV of the median of 2 series of measurements (whose values span 0.8 eV). In the check's Al₀.₆₄Ti₀.₃₆O₁.₆₈ on GaN, the insulator's conduction edge over the channel's valence edge is 1.55 eV above one group's measured value, and the barrier for holes is 0.66 eV above one group's measured value. Nitrogen moves the valence edge, and this design may miss by another amount.", "quench_ps": 13.8, "partly_crystallised": false, "strongest_bragg_peak_of_the_cations": 0.274, "barriers_ev": {"electrons": 1.314, "holes": -0.11}, "r2scan_gap_at_one_k_point_ev": 0.982, "largest_force_left_ev_angstrom": 0.047, "structure_from_learned_potential": {"lattice_angstrom": [[9.567, 5.524, 0.0], [-9.567, 5.524, 0.0], [0.0, 0.0, 46.85]], "sites_fractional": [["Ga", 0.0005, 0.4992, 0.598], ["Ga", 0.1609, 0.8341, 0.6035], ["Ga", 0.9953, 0.9991, 0.5979], ["Ga", 0.1633, 0.3271, 0.5949], ["Ga", 0.3258, 0.663, 0.5998], ["Ga", 0.3369, 0.1704, 0.6022], ["Ga", 0.4999, 0.5023, 0.5961], ["Ga", 0.6649, 0.8399, 0.5962], ["Ga", 0.4998, 0.9985, 0.5994], ["Ga", 0.6688, 0.333, 0.6009], ["Ga", 0.8288, 0.6688, 0.5981], ["Ga", 0.8343, 0.1684, 0.5958], ["N", 0.1637, 0.6711, 0.5864], ["N", 0.3302, 0.9989, 0.5882], ["N", 0.1692, 0.1615, 0.5849], ["N", 0.3301, 0.4997, 0.5844], ["N", 0.4906, 0.8302, 0.5847], ["N", 0.5028, 0.3339, 0.5861], ["N", 0.6649, 0.67, 0.5839], ["N", 0.8332, 0.0028, 0.5827], ["N", 0.6639, 0.1664, 0.5849], ["N", 0.8318, 0.5006, 0.5864], ["N", 0.0002, 0.8332, 0.5858], ["N", 0.9993, 0.3344, 0.5831], ["Ga", 0.1669, 0.6683, 0.5442], ["Ga", 0.3322, 0.9994, 0.5451], ["Ga", 0.1676, 0.165, 0.5434], ["Ga", 0.3332, 0.5008, 0.5429], ["Ga", 0.4984, 0.833, 0.5433], ["Ga", 0.5002, 0.3322, 0.544], ["Ga", 0.6668, 0.6672, 0.5428], ["Ga", 0.8337, 0.0003, 0.5422], ["Ga", 0.6658, 0.1666, 0.5434], ["Ga", 0.8326, 0.4996, 0.544], ["Ga", 0.0012, 0.8333, 0.5439], ["Ga", 0.9996, 0.3336, 0.5422], ["N", 0.0, 0.5, 0.5298], ["N", 0.1667, 0.8333, 0.5298], ["N", 0.0, 0.0, 0.5298], ["N", 0.1667, 0.3333, 0.5298], ["N", 0.3333, 0.6667, 0.5298], ["N", 0.3333, 0.1667, 0.5298], ["N", 0.5, 0.5, 0.5298], ["N", 0.6667, 0.8333, 0.5298], ["N", 0.5, 0.0, 0.5298], ["N", 0.6667, 0.3333, 0.5298], ["N", 0.8333, 0.6667, 0.5298], ["N", 0.8333, 0.1667, 0.5298], ["Ga", 0.0, 0.5, 0.488], ["Ga", 0.1667, 0.8333, 0.488], ["Ga", 0.0, 0.0, 0.488], ["Ga", 0.1667, 0.3333, 0.488], ["Ga", 0.3333, 0.6667, 0.488], ["Ga", 0.3333, 0.1667, 0.488], ["Ga", 0.5, 0.5, 0.488], ["Ga", 0.6667, 0.8333, 0.488], ["Ga", 0.5, 0.0, 0.488], ["Ga", 0.6667, 0.3333, 0.488], ["Ga", 0.8333, 0.6667, 0.488], ["Ga", 0.8333, 0.1667, 0.488], ["N", 0.1667, 0.6667, 0.4743], ["N", 0.3333, 1.0, 0.4743], ["N", 0.1667, 0.1667, 0.4743], ["N", 0.3333, 0.5, 0.4743], ["N", 0.5, 0.8333, 0.4743], ["N", 0.5, 0.3333, 0.4743], ["N", 0.6667, 0.6667, 0.4743], ["N", 0.8333, 1.0, 0.4743], ["N", 0.6667, 0.1667, 0.4743], ["N", 0.8333, 0.5, 0.4743], ["N", 0.0, 0.8333, 0.4743], ["N", 1.0, 0.3333, 0.4743], ["Ga", 0.1667, 0.6667, 0.4326], ["Ga", 0.3333, 1.0, 0.4326], ["Ga", 0.1667, 0.1667, 0.4326], ["Ga", 0.3333, 0.5, 0.4326], ["Ga", 0.5, 0.8333, 0.4326], ["Ga", 0.5, 0.3333, 0.4326], ["Ga", 0.6667, 0.6667, 0.4326], ["Ga", 0.8333, 1.0, 0.4326], ["Ga", 0.6667, 0.1667, 0.4326], ["Ga", 0.8333, 0.5, 0.4326], ["Ga", 0.0, 0.8333, 0.4326], ["Ga", 1.0, 0.3333, 0.4326], ["N", 0.0, 0.5, 0.4189], ["N", 0.1667, 0.8333, 0.4189], ["N", 0.0, 0.0, 0.4189], ["N", 0.1667, 0.3333, 0.4189], ["N", 0.3333, 0.6667, 0.4189], ["N", 0.3333, 0.1667, 0.4189], ["N", 0.5, 0.5, 0.4189], ["N", 0.6667, 0.8333, 0.4189], ["N", 0.5, 0.0, 0.4189], ["N", 0.6667, 0.3333, 0.4189], ["N", 0.8333, 0.6667, 0.4189], ["N", 0.8333, 0.1667, 0.4189], ["Ga", 0.0, 0.5, 0.3771], ["Ga", 0.1667, 0.8333, 0.3771], ["Ga", 0.0, 0.0, 0.3771], ["Ga", 0.1667, 0.3333, 0.3771], ["Ga", 0.3333, 0.6667, 0.3771], ["Ga", 0.3333, 0.1667, 0.3771], ["Ga", 0.5, 0.5, 0.3771], ["Ga", 0.6667, 0.8333, 0.3771], ["Ga", 0.5, 0.0, 0.3771], ["Ga", 0.6667, 0.3333, 0.3771], ["Ga", 0.8333, 0.6667, 0.3771], ["Ga", 0.8333, 0.1667, 0.3771], ["N", 0.1667, 0.6667, 0.3635], ["N", 0.3333, 1.0, 0.3635], ["N", 0.1667, 0.1667, 0.3635], ["N", 0.3333, 0.5, 0.3635], ["N", 0.5, 0.8333, 0.3635], ["N", 0.5, 0.3333, 0.3635], ["N", 0.6667, 0.6667, 0.3635], ["N", 0.8333, 1.0, 0.3635], ["N", 0.6667, 0.1667, 0.3635], ["N", 0.8333, 0.5, 0.3635], ["N", 0.0, 0.8333, 0.3635], ["N", 1.0, 0.3333, 0.3635], ["H", 0.3333, 1.0, 0.3417], ["H", 0.1667, 0.1667, 0.3417], ["H", 0.3333, 0.5, 0.3417], ["H", 0.5, 0.8333, 0.3417], ["H", 0.6667, 0.6667, 0.3417], ["H", 0.6667, 0.1667, 0.3417], ["H", 0.8333, 0.5, 0.3417], ["H", 0.0, 0.8333, 0.3417], ["H", 1.0, 0.3333, 0.3417], ["Ga", 0.0051, 0.5051, 0.9994], ["Ga", 0.1666, 0.8362, 0.0008], ["Ga", 0.001, 0.0039, 0.9974], ["Ga", 0.175, 0.3367, 0.0027], ["Ga", 0.3358, 0.6671, 0.0001], ["Ga", 0.3411, 0.168, 0.9997], ["Ga", 0.511, 0.5036, 0.0033], ["Ga", 0.6753, 0.8398, 0.0002], ["Ga", 0.5081, 0.0026, 0.9994], ["Ga", 0.6732, 0.3358, 0.9991], ["Ga", 0.8362, 0.6666, 0.0016], ["Ga", 0.8444, 0.1745, 0.0], ["N", 0.1726, 0.6721, 0.0136], ["N", 0.3396, 0.0004, 0.013], ["N", 0.172, 0.1655, 0.0129], ["N", 0.3416, 0.5034, 0.0144], ["N", 0.5046, 0.8351, 0.0125], ["N", 0.5049, 0.3326, 0.014], ["N", 0.6728, 0.6738, 0.0144], ["N", 0.8404, 0.0071, 0.0137], ["N", 0.6739, 0.169, 0.013], ["N", 0.8347, 0.5001, 0.015], ["N", 0.9996, 0.8386, 0.0139], ["N", 0.0091, 0.3395, 0.0143], ["Ga", 0.1668, 0.6669, 0.0553], ["Ga", 0.3343, 0.9999, 0.0552], ["Ga", 0.1669, 0.1654, 0.0551], ["Ga", 0.3342, 0.5008, 0.0561], ["Ga", 0.5006, 0.8338, 0.055], ["Ga", 0.5007, 0.3324, 0.0557], ["Ga", 0.6682, 0.6685, 0.056], ["Ga", 0.8352, 0.0015, 0.0553], ["Ga", 0.668, 0.1674, 0.0551], ["Ga", 0.8332, 0.4996, 0.0558], ["Ga", 0.9998, 0.8345, 0.0554], ["Ga", 0.0006, 0.3344, 0.0557], ["N", 0.0, 0.5, 0.0691], ["N", 0.1667, 0.8333, 0.0691], ["N", 0.0, 0.0, 0.0691], ["N", 0.1667, 0.3333, 0.0691], ["N", 0.3333, 0.6667, 0.0691], ["N", 0.3333, 0.1667, 0.0691], ["N", 0.5, 0.5, 0.0691], ["N", 0.6667, 0.8333, 0.0691], ["N", 0.5, 0.0, 0.0691], ["N", 0.6667, 0.3333, 0.0691], ["N", 0.8333, 0.6667, 0.0691], ["N", 0.8333, 0.1667, 0.0691], ["Ga", 0.0, 0.5, 0.1109], ["Ga", 0.1667, 0.8333, 0.1109], ["Ga", 0.0, 0.0, 0.1109], ["Ga", 0.1667, 0.3333, 0.1109], ["Ga", 0.3333, 0.6667, 0.1109], ["Ga", 0.3333, 0.1667, 0.1109], ["Ga", 0.5, 0.5, 0.1109], ["Ga", 0.6667, 0.8333, 0.1109], ["Ga", 0.5, 0.0, 0.1109], ["Ga", 0.6667, 0.3333, 0.1109], ["Ga", 0.8333, 0.6667, 0.1109], ["Ga", 0.8333, 0.1667, 0.1109], ["N", 0.1667, 0.6667, 0.1245], ["N", 0.3333, 1.0, 0.1245], ["N", 0.1667, 0.1667, 0.1245], ["N", 0.3333, 0.5, 0.1245], ["N", 0.5, 0.8333, 0.1245], ["N", 0.5, 0.3333, 0.1245], ["N", 0.6667, 0.6667, 0.1245], ["N", 0.8333, 1.0, 0.1245], ["N", 0.6667, 0.1667, 0.1245], ["N", 0.8333, 0.5, 0.1245], ["N", 0.0, 0.8333, 0.1245], ["N", 1.0, 0.3333, 0.1245], ["Ga", 0.1667, 0.6667, 0.1663], ["Ga", 0.3333, 1.0, 0.1663], ["Ga", 0.1667, 0.1667, 0.1663], ["Ga", 0.3333, 0.5, 0.1663], ["Ga", 0.5, 0.8333, 0.1663], ["Ga", 0.5, 0.3333, 0.1663], ["Ga", 0.6667, 0.6667, 0.1663], ["Ga", 0.8333, 1.0, 0.1663], ["Ga", 0.6667, 0.1667, 0.1663], ["Ga", 0.8333, 0.5, 0.1663], ["Ga", 0.0, 0.8333, 0.1663], ["Ga", 1.0, 0.3333, 0.1663], ["N", 0.0, 0.5, 0.18], ["N", 0.1667, 0.8333, 0.18], ["N", 0.0, 0.0, 0.18], ["N", 0.1667, 0.3333, 0.18], ["N", 0.3333, 0.6667, 0.18], ["N", 0.3333, 0.1667, 0.18], ["N", 0.5, 0.5, 0.18], ["N", 0.6667, 0.8333, 0.18], ["N", 0.5, 0.0, 0.18], ["N", 0.6667, 0.3333, 0.18], ["N", 0.8333, 0.6667, 0.18], ["N", 0.8333, 0.1667, 0.18], ["Ga", 0.0, 0.5, 0.2217], ["Ga", 0.1667, 0.8333, 0.2217], ["Ga", 0.0, 0.0, 0.2217], ["Ga", 0.1667, 0.3333, 0.2217], ["Ga", 0.3333, 0.6667, 0.2217], ["Ga", 0.3333, 0.1667, 0.2217], ["Ga", 0.5, 0.5, 0.2217], ["Ga", 0.6667, 0.8333, 0.2217], ["Ga", 0.5, 0.0, 0.2217], ["Ga", 0.6667, 0.3333, 0.2217], ["Ga", 0.8333, 0.6667, 0.2217], ["Ga", 0.8333, 0.1667, 0.2217], ["N", 0.1667, 0.6667, 0.2354], ["N", 0.3333, 1.0, 0.2354], ["N", 0.1667, 0.1667, 0.2354], ["N", 0.3333, 0.5, 0.2354], ["N", 0.5, 0.8333, 0.2354], ["N", 0.5, 0.3333, 0.2354], ["N", 0.6667, 0.6667, 0.2354], ["N", 0.8333, 1.0, 0.2354], ["N", 0.6667, 0.1667, 0.2354], ["N", 0.8333, 0.5, 0.2354], ["N", 0.0, 0.8333, 0.2354], ["N", 1.0, 0.3333, 0.2354], ["H", 0.3333, 1.0, 0.2572], ["H", 0.1667, 0.1667, 0.2572], ["H", 0.3333, 0.5, 0.2572], ["H", 0.5, 0.8333, 0.2572], ["H", 0.6667, 0.6667, 0.2572], ["H", 0.6667, 0.1667, 0.2572], ["H", 0.8333, 0.5, 0.2572], ["H", 0.0, 0.8333, 0.2572], ["H", 1.0, 0.3333, 0.2572], ["N", 0.7159, 0.5776, 0.7341], ["Al", 0.8567, 0.5156, 0.7193], ["O", 0.297, 0.4454, 0.8607], ["Al", 0.0423, 0.2165, 0.945], ["O", 0.7415, 0.3195, 0.7306], ["N", 0.0047, 0.6805, 0.9053], ["Al", 0.5878, 0.6414, 0.9069], ["Al", 0.5989, 0.5802, 0.706], ["O", 0.1766, 0.9961, 0.907], ["O", 0.1725, 0.3997, 0.7343], ["O", 0.3982, 0.4831, 0.9146], ["O", 0.1271, 0.9157, 0.8151], ["N", 0.9703, 0.0526, 0.8235], ["Ga", 0.1978, 0.5448, 0.8325], ["N", 0.4035, 0.0853, 0.6931], ["N", 0.3116, 0.639, 0.6419], ["N", 0.0045, 0.3256, 0.6787], ["O", 0.3093, 0.1949, 0.7982], ["O", 0.6853, 0.3144, 0.641], ["Al", 0.8608, 0.3509, 0.6585], ["Ga", 0.864, 0.3319, 0.8397], ["Ga", 0.6911, 0.3572, 0.8902], ["O", 0.3692, 0.9366, 0.8123], ["N", 0.9891, 0.5097, 0.9605], ["Ga", 0.7127, 0.1379, 0.7179], ["O", 0.6598, 0.9176, 0.8336], ["O", 0.9016, 0.2481, 0.8082], ["O", 0.0061, 0.4954, 0.7264], ["O", 0.8169, 0.6438, 0.962], ["N", 0.308, 0.758, 0.7015], ["Ga", 0.0236, 0.5179, 0.8954], ["O", 0.9152, 0.9298, 0.7365], ["Al", 0.2981, 0.7981, 0.7849], ["Al", 0.4765, 0.8668, 0.8276], ["N", 0.6658, 0.328, 0.9576], ["N", 0.3714, 0.1914, 0.6436], ["Ga", 0.3699, 0.3922, 0.8109], ["O", 0.3416, 0.6342, 0.9614], ["O", 0.2384, 0.6419, 0.7631], ["N", 0.195, 0.5515, 0.9074], ["O", 0.4984, 0.9366, 0.866], ["O", 0.5952, 0.7129, 0.8729], ["N", 0.5695, 0.9492, 0.7288], ["Al", 0.0565, 0.2247, 0.8061], ["O", 0.1222, 0.8403, 0.9626], ["O", 0.6189, 0.1239, 0.7766], ["Ga", 0.4344, 0.0581, 0.8724], ["Al", 0.6049, 0.965, 0.7689], ["Al", 0.8469, 0.3498, 0.9459], ["Ga", 0.2742, 0.2388, 0.7623], ["Al", 0.3606, 0.4888, 0.9505], ["N", 0.4235, 0.17, 0.8451], ["Ga", 0.8472, 0.6765, 0.8868], ["O", 0.4497, 0.5804, 0.7233], ["N", 0.6577, 0.8531, 0.6357], ["Al", 0.9542, 0.8847, 0.8187], ["O", 0.8254, 0.6937, 0.637], ["Al", 0.305, 0.0533, 0.8181], ["O", 0.8321, 0.0033, 0.6792], ["Al", 0.6959, 0.025, 0.6536], ["Al", 0.5342, 0.1615, 0.6589], ["O", 0.0603, 0.2557, 0.9076], ["Ga", 0.5039, 0.681, 0.6504], ["Al", 0.5695, 0.3316, 0.8309], ["N", 0.0086, 0.0353, 0.9549], ["N", 0.8511, 0.345, 0.9065], ["Ga", 0.6078, 0.9361, 0.9362], ["Ga", 0.4968, 0.7645, 0.7088], ["N", 0.616, 0.7242, 0.6839], ["Al", 0.8375, 0.9213, 0.934], ["Ga", 0.5803, 0.4705, 0.7635], ["O", 0.2225, 0.8582, 0.8641], ["O", 0.35, 0.1411, 0.9594], ["O", 0.7078, 0.8814, 0.9615], ["O", 0.7727, 0.9975, 0.7799], ["Al", 0.4407, 0.2439, 0.7132], ["O", 0.293, 0.4212, 0.6763], ["Al", 0.9486, 0.9621, 0.6996], ["Al", 0.307, 0.4152, 0.7132], ["Ga", 0.6518, 0.9122, 0.8744], ["N", 0.9023, 0.7206, 0.8453], ["O", 0.8292, 0.1649, 0.8586], ["Al", 0.5095, 0.1615, 0.9428], ["Ga", 0.7563, 0.5848, 0.8189], ["O", 0.012, 0.4798, 0.637], ["Al", 0.8766, 0.1955, 0.8944], ["O", 0.081, 0.1747, 0.7702], ["O", 0.5125, 0.3997, 0.6907], ["Ga", 0.2612, 0.7555, 0.6626], ["N", 0.7322, 0.3832, 0.8503], ["Al", 0.8119, 0.0617, 0.8204], ["O", 0.5368, 0.0256, 0.9586], ["Al", 0.654, 0.2824, 0.7654], ["Ga", 0.0004, 0.1601, 0.6578], ["Ga", 0.2322, 0.0333, 0.6665], ["O", 0.3131, 0.8488, 0.9216], ["O", 0.8514, 0.7521, 0.7907], ["O", 0.1078, 0.0834, 0.6834], ["N", 0.7612, 0.0134, 0.9092], ["Ga", 0.3913, 0.9449, 0.7198], ["O", 0.525, 0.0133, 0.64], ["Ga", 0.2604, 0.4938, 0.7693], ["Al", 0.6693, 0.4951, 0.9457], ["O", 0.5327, 0.1732, 0.9052], ["Al", 0.9434, 0.694, 0.663], ["O", 0.9014, 0.8027, 0.6837], ["O", 0.889, 0.1755, 0.7311], ["O", 0.6908, 0.1583, 0.6792], ["O", 0.7826, 0.7735, 0.9129], ["Al", 0.4654, 0.5878, 0.8508], ["N", 0.6695, 0.4163, 0.7928], ["O", 0.8376, 0.1734, 0.6357], ["O", 0.2886, 0.2491, 0.7229], ["N", 0.201, 0.4093, 0.8071], ["O", 0.501, 0.2714, 0.7485], ["O", 0.8747, 0.5251, 0.6802], ["O", 0.1487, 0.3051, 0.6338], ["Al", 0.0128, 0.3462, 0.7173], ["O", 0.1594, 0.6794, 0.8135], ["O", 0.5208, 0.502, 0.963], ["O", 0.4766, 0.8251, 0.7881], ["N", 0.5424, 0.4939, 0.8322], ["N", 0.6758, 0.5145, 0.9058], ["Al", 0.3266, 0.7013, 0.9254], ["O", 0.9609, 0.9913, 0.6363], ["O", 0.0352, 0.4767, 0.855], ["O", 0.2008, 0.3398, 0.9621], ["Al", 0.1808, 0.8432, 0.8999], ["Al", 0.9126, 0.0671, 0.7561], ["O", 0.494, 0.5122, 0.6358], ["O", 0.3887, 0.6824, 0.8363], ["Al", 0.4015, 0.3659, 0.6581], ["Al", 0.1583, 0.4462, 0.6547], ["O", 0.5105, 0.7582, 0.9201], ["Ga", 0.1672, 0.0131, 0.9441], ["Ga", 0.9911, 0.6661, 0.9459], ["O", 0.8879, 0.2163, 0.9597], ["Al", 0.2326, 0.4217, 0.895], ["Ga", 0.869, 0.7469, 0.7511], ["O", 0.9888, 0.7002, 0.7325], ["N", 0.4, 0.4397, 0.771], ["Al", 0.1042, 0.7713, 0.8363], ["Al", 0.7979, 0.8362, 0.6553], ["O", 0.2734, 0.8769, 0.7519], ["Ga", 0.1544, 0.6834, 0.7327], ["N", 0.146, 0.8285, 0.6492]]}, "structure_after_r2scan": {"lattice_angstrom": [[9.567, 5.524, 0.0], [-9.567, 5.524, 0.0], [0.0, 0.0, 46.85]], "sites_fractional": [["Ga", 0.9982, 0.4976, 0.5983], ["Ga", 0.1584, 0.8324, 0.6036], ["Ga", 0.9929, 0.9976, 0.5982], ["Ga", 0.1609, 0.3259, 0.5953], ["Ga", 0.3236, 0.6612, 0.6], ["Ga", 0.3348, 0.1689, 0.6024], ["Ga", 0.4977, 0.5002, 0.5965], ["Ga", 0.6627, 0.8382, 0.5966], ["Ga", 0.4975, 0.997, 0.5996], ["Ga", 0.6669, 0.3312, 0.6012], ["Ga", 0.8267, 0.6678, 0.5984], ["Ga", 0.8319, 0.1661, 0.5962], ["N", 0.1617, 0.6695, 0.5865], ["N", 0.3283, 0.9976, 0.5882], ["N", 0.167, 0.1604, 0.5851], ["N", 0.3281, 0.4981, 0.5844], ["N", 0.4887, 0.829, 0.5848], ["N", 0.5013, 0.3326, 0.5862], ["N", 0.6626, 0.6683, 0.5841], ["N", 0.8309, 0.001, 0.5828], ["N", 0.662, 0.1649, 0.5851], ["N", 0.8299, 0.4995, 0.5866], ["N", 0.9982, 0.8321, 0.5858], ["N", 0.9969, 0.3329, 0.5833], ["Ga", 0.1665, 0.6682, 0.5444], ["Ga", 0.3319, 0.9993, 0.5452], ["Ga", 0.1673, 0.165, 0.5436], ["Ga", 0.3329, 0.5007, 0.5431], ["Ga", 0.4979, 0.8329, 0.5435], ["Ga", 0.5002, 0.3323, 0.5442], ["Ga", 0.6666, 0.6672, 0.543], ["Ga", 0.8335, 0.0003, 0.5424], ["Ga", 0.6655, 0.1664, 0.5436], ["Ga", 0.8323, 0.4995, 0.5442], ["Ga", 0.0009, 0.8334, 0.5441], ["Ga", 0.9994, 0.3334, 0.5425], ["N", 0.0, 0.5, 0.5298], ["N", 0.1667, 0.8333, 0.5298], ["N", 0.0, 0.0, 0.5298], ["N", 0.1667, 0.3333, 0.5298], ["N", 0.3333, 0.6667, 0.5298], ["N", 0.3333, 0.1667, 0.5298], ["N", 0.5, 0.5, 0.5298], ["N", 0.6667, 0.8333, 0.5298], ["N", 0.5, 0.0, 0.5298], ["N", 0.6667, 0.3333, 0.5298], ["N", 0.8333, 0.6667, 0.5298], ["N", 0.8333, 0.1667, 0.5298], ["Ga", 0.0, 0.5, 0.488], ["Ga", 0.1667, 0.8333, 0.488], ["Ga", 0.0, 0.0, 0.488], ["Ga", 0.1667, 0.3333, 0.488], ["Ga", 0.3333, 0.6667, 0.488], ["Ga", 0.3333, 0.1667, 0.488], ["Ga", 0.5, 0.5, 0.488], ["Ga", 0.6667, 0.8333, 0.488], ["Ga", 0.5, 0.0, 0.488], ["Ga", 0.6667, 0.3333, 0.488], ["Ga", 0.8333, 0.6667, 0.488], ["Ga", 0.8333, 0.1667, 0.488], ["N", 0.1667, 0.6667, 0.4743], ["N", 0.3333, 1.0, 0.4743], ["N", 0.1667, 0.1667, 0.4743], ["N", 0.3333, 0.5, 0.4743], ["N", 0.5, 0.8333, 0.4743], ["N", 0.5, 0.3333, 0.4743], ["N", 0.6667, 0.6667, 0.4743], ["N", 0.8333, 1.0, 0.4743], ["N", 0.6667, 0.1667, 0.4743], ["N", 0.8333, 0.5, 0.4743], ["N", 0.0, 0.8333, 0.4743], ["N", 1.0, 0.3333, 0.4743], ["Ga", 0.1667, 0.6667, 0.4326], ["Ga", 0.3333, 1.0, 0.4326], ["Ga", 0.1667, 0.1667, 0.4326], ["Ga", 0.3333, 0.5, 0.4326], ["Ga", 0.5, 0.8333, 0.4326], ["Ga", 0.5, 0.3333, 0.4326], ["Ga", 0.6667, 0.6667, 0.4326], ["Ga", 0.8333, 1.0, 0.4326], ["Ga", 0.6667, 0.1667, 0.4326], ["Ga", 0.8333, 0.5, 0.4326], ["Ga", 0.0, 0.8333, 0.4326], ["Ga", 1.0, 0.3333, 0.4326], ["N", 0.0, 0.5, 0.4189], ["N", 0.1667, 0.8333, 0.4189], ["N", 0.0, 0.0, 0.4189], ["N", 0.1667, 0.3333, 0.4189], ["N", 0.3333, 0.6667, 0.4189], ["N", 0.3333, 0.1667, 0.4189], ["N", 0.5, 0.5, 0.4189], ["N", 0.6667, 0.8333, 0.4189], ["N", 0.5, 0.0, 0.4189], ["N", 0.6667, 0.3333, 0.4189], ["N", 0.8333, 0.6667, 0.4189], ["N", 0.8333, 0.1667, 0.4189], ["Ga", 0.0, 0.5, 0.3771], ["Ga", 0.1667, 0.8333, 0.3771], ["Ga", 0.0, 0.0, 0.3771], ["Ga", 0.1667, 0.3333, 0.3771], ["Ga", 0.3333, 0.6667, 0.3771], ["Ga", 0.3333, 0.1667, 0.3771], ["Ga", 0.5, 0.5, 0.3771], ["Ga", 0.6667, 0.8333, 0.3771], ["Ga", 0.5, 0.0, 0.3771], ["Ga", 0.6667, 0.3333, 0.3771], ["Ga", 0.8333, 0.6667, 0.3771], ["Ga", 0.8333, 0.1667, 0.3771], ["N", 0.1667, 0.6667, 0.3635], ["N", 0.3333, 1.0, 0.3635], ["N", 0.1667, 0.1667, 0.3635], ["N", 0.3333, 0.5, 0.3635], ["N", 0.5, 0.8333, 0.3635], ["N", 0.5, 0.3333, 0.3635], ["N", 0.6667, 0.6667, 0.3635], ["N", 0.8333, 1.0, 0.3635], ["N", 0.6667, 0.1667, 0.3635], ["N", 0.8333, 0.5, 0.3635], ["N", 0.0, 0.8333, 0.3635], ["N", 1.0, 0.3333, 0.3635], ["H", 0.3333, 1.0, 0.3417], ["H", 0.1667, 0.1667, 0.3417], ["H", 0.3333, 0.5, 0.3417], ["H", 0.5, 0.8333, 0.3417], ["H", 0.6667, 0.6667, 0.3417], ["H", 0.6667, 0.1667, 0.3417], ["H", 0.8333, 0.5, 0.3417], ["H", 0.0, 0.8333, 0.3417], ["H", 1.0, 0.3333, 0.3417], ["Ga", 0.0033, 0.5038, 0.9993], ["Ga", 0.1653, 0.8349, 0.0004], ["Ga", 0.9994, 0.0014, 0.9967], ["Ga", 0.1724, 0.3342, 0.0024], ["Ga", 0.3339, 0.6644, 0.9998], ["Ga", 0.3387, 0.1662, 0.9995], ["Ga", 0.5087, 0.5018, 0.0032], ["Ga", 0.6736, 0.8385, 1.0], ["Ga", 0.5062, 0.001, 0.9995], ["Ga", 0.6717, 0.3347, 0.9992], ["Ga", 0.8342, 0.6651, 0.0014], ["Ga", 0.8427, 0.1728, 0.9999], ["N", 0.1716, 0.6711, 0.0134], ["N", 0.3379, 0.9991, 0.013], ["N", 0.1698, 0.1633, 0.0128], ["N", 0.3392, 0.5007, 0.0145], ["N", 0.5028, 0.8332, 0.0125], ["N", 0.5029, 0.3309, 0.0141], ["N", 0.6709, 0.6723, 0.0144], ["N", 0.8396, 0.0058, 0.0135], ["N", 0.6728, 0.1677, 0.0131], ["N", 0.8333, 0.4993, 0.0151], ["N", 0.9983, 0.8368, 0.0137], ["N", 0.0075, 0.3379, 0.0143], ["Ga", 0.1669, 0.667, 0.0551], ["Ga", 0.3339, 0.9996, 0.0551], ["Ga", 0.1665, 0.1649, 0.055], ["Ga", 0.3338, 0.5003, 0.056], ["Ga", 0.5003, 0.8334, 0.0549], ["Ga", 0.5005, 0.3322, 0.0556], ["Ga", 0.668, 0.6682, 0.0559], ["Ga", 0.8351, 0.0014, 0.0551], ["Ga", 0.6679, 0.1673, 0.055], ["Ga", 0.8331, 0.4996, 0.0557], ["Ga", 0.9993, 0.8343, 0.0552], ["Ga", 0.0005, 0.3343, 0.0556], ["N", 0.0, 0.5, 0.0691], ["N", 0.1667, 0.8333, 0.0691], ["N", 0.0, 0.0, 0.0691], ["N", 0.1667, 0.3333, 0.0691], ["N", 0.3333, 0.6667, 0.0691], ["N", 0.3333, 0.1667, 0.0691], ["N", 0.5, 0.5, 0.0691], ["N", 0.6667, 0.8333, 0.0691], ["N", 0.5, 0.0, 0.0691], ["N", 0.6667, 0.3333, 0.0691], ["N", 0.8333, 0.6667, 0.0691], ["N", 0.8333, 0.1667, 0.0691], ["Ga", 0.0, 0.5, 0.1109], ["Ga", 0.1667, 0.8333, 0.1109], ["Ga", 0.0, 0.0, 0.1109], ["Ga", 0.1667, 0.3333, 0.1109], ["Ga", 0.3333, 0.6667, 0.1109], ["Ga", 0.3333, 0.1667, 0.1109], ["Ga", 0.5, 0.5, 0.1109], ["Ga", 0.6667, 0.8333, 0.1109], ["Ga", 0.5, 0.0, 0.1109], ["Ga", 0.6667, 0.3333, 0.1109], ["Ga", 0.8333, 0.6667, 0.1109], ["Ga", 0.8333, 0.1667, 0.1109], ["N", 0.1667, 0.6667, 0.1245], ["N", 0.3333, 1.0, 0.1245], ["N", 0.1667, 0.1667, 0.1245], ["N", 0.3333, 0.5, 0.1245], ["N", 0.5, 0.8333, 0.1245], ["N", 0.5, 0.3333, 0.1245], ["N", 0.6667, 0.6667, 0.1245], ["N", 0.8333, 1.0, 0.1245], ["N", 0.6667, 0.1667, 0.1245], ["N", 0.8333, 0.5, 0.1245], ["N", 0.0, 0.8333, 0.1245], ["N", 1.0, 0.3333, 0.1245], ["Ga", 0.1667, 0.6667, 0.1663], ["Ga", 0.3333, 1.0, 0.1663], ["Ga", 0.1667, 0.1667, 0.1663], ["Ga", 0.3333, 0.5, 0.1663], ["Ga", 0.5, 0.8333, 0.1663], ["Ga", 0.5, 0.3333, 0.1663], ["Ga", 0.6667, 0.6667, 0.1663], ["Ga", 0.8333, 1.0, 0.1663], ["Ga", 0.6667, 0.1667, 0.1663], ["Ga", 0.8333, 0.5, 0.1663], ["Ga", 0.0, 0.8333, 0.1663], ["Ga", 1.0, 0.3333, 0.1663], ["N", 0.0, 0.5, 0.18], ["N", 0.1667, 0.8333, 0.18], ["N", 0.0, 0.0, 0.18], ["N", 0.1667, 0.3333, 0.18], ["N", 0.3333, 0.6667, 0.18], ["N", 0.3333, 0.1667, 0.18], ["N", 0.5, 0.5, 0.18], ["N", 0.6667, 0.8333, 0.18], ["N", 0.5, 0.0, 0.18], ["N", 0.6667, 0.3333, 0.18], ["N", 0.8333, 0.6667, 0.18], ["N", 0.8333, 0.1667, 0.18], ["Ga", 0.0, 0.5, 0.2217], ["Ga", 0.1667, 0.8333, 0.2217], ["Ga", 0.0, 0.0, 0.2217], ["Ga", 0.1667, 0.3333, 0.2217], ["Ga", 0.3333, 0.6667, 0.2217], ["Ga", 0.3333, 0.1667, 0.2217], ["Ga", 0.5, 0.5, 0.2217], ["Ga", 0.6667, 0.8333, 0.2217], ["Ga", 0.5, 0.0, 0.2217], ["Ga", 0.6667, 0.3333, 0.2217], ["Ga", 0.8333, 0.6667, 0.2217], ["Ga", 0.8333, 0.1667, 0.2217], ["N", 0.1667, 0.6667, 0.2354], ["N", 0.3333, 1.0, 0.2354], ["N", 0.1667, 0.1667, 0.2354], ["N", 0.3333, 0.5, 0.2354], ["N", 0.5, 0.8333, 0.2354], ["N", 0.5, 0.3333, 0.2354], ["N", 0.6667, 0.6667, 0.2354], ["N", 0.8333, 1.0, 0.2354], ["N", 0.6667, 0.1667, 0.2354], ["N", 0.8333, 0.5, 0.2354], ["N", 0.0, 0.8333, 0.2354], ["N", 1.0, 0.3333, 0.2354], ["H", 0.3333, 1.0, 0.2572], ["H", 0.1667, 0.1667, 0.2572], ["H", 0.3333, 0.5, 0.2572], ["H", 0.5, 0.8333, 0.2572], ["H", 0.6667, 0.6667, 0.2572], ["H", 0.6667, 0.1667, 0.2572], ["H", 0.8333, 0.5, 0.2572], ["H", 0.0, 0.8333, 0.2572], ["H", 1.0, 0.3333, 0.2572], ["N", 0.7067, 0.5719, 0.7348], ["Al", 0.8491, 0.5124, 0.7203], ["O", 0.2921, 0.4304, 0.8604], ["Al", 0.0379, 0.2117, 0.9446], ["O", 0.736, 0.3168, 0.7311], ["N", 0.9987, 0.6763, 0.9057], ["Al", 0.5825, 0.6355, 0.9064], ["Al", 0.5905, 0.5743, 0.7066], ["O", 0.1901, 0.9943, 0.906], ["O", 0.1632, 0.3942, 0.7346], ["O", 0.3933, 0.4758, 0.9143], ["O", 0.1138, 0.9105, 0.816], ["N", 0.9581, 0.0496, 0.8242], ["Ga", 0.1818, 0.5444, 0.8308], ["N", 0.3966, 0.0812, 0.6933], ["N", 0.3068, 0.6356, 0.6419], ["N", 0.9977, 0.3227, 0.679], ["O", 0.2961, 0.1884, 0.7991], ["O", 0.6821, 0.3112, 0.6413], ["Al", 0.8572, 0.3548, 0.6597], ["Ga", 0.8514, 0.3271, 0.8402], ["Ga", 0.6882, 0.3563, 0.8909], ["O", 0.3569, 0.9324, 0.8126], ["N", 0.9857, 0.5078, 0.9606], ["Ga", 0.703, 0.1328, 0.719], ["O", 0.6451, 0.9141, 0.8341], ["O", 0.8875, 0.2432, 0.8087], ["O", 0.9992, 0.4922, 0.7263], ["O", 0.8126, 0.642, 0.962], ["N", 0.3013, 0.7544, 0.7014], ["Ga", 0.02, 0.5148, 0.8952], ["O", 0.9066, 0.9253, 0.7369], ["Al", 0.2875, 0.7953, 0.7847], ["Al", 0.461, 0.862, 0.8286], ["N", 0.6639, 0.3263, 0.9579], ["N", 0.367, 0.1886, 0.6437], ["Ga", 0.3553, 0.3853, 0.8118], ["O", 0.3354, 0.6253, 0.9614], ["O", 0.2371, 0.6416, 0.7621], ["N", 0.1892, 0.5405, 0.9069], ["O", 0.4869, 0.9358, 0.8671], ["O", 0.5836, 0.7075, 0.8727], ["N", 0.5609, 0.9423, 0.7291], ["Al", 0.0431, 0.2208, 0.8067], ["O", 0.1203, 0.8384, 0.9623], ["O", 0.61, 0.1181, 0.7759], ["Ga", 0.4377, 0.0688, 0.8736], ["Al", 0.5938, 0.9578, 0.7696], ["Al", 0.8448, 0.3476, 0.946], ["Ga", 0.2605, 0.2326, 0.7632], ["Al", 0.356, 0.4815, 0.9501], ["N", 0.412, 0.1675, 0.8459], ["Ga", 0.842, 0.6723, 0.8865], ["O", 0.4406, 0.5737, 0.7234], ["N", 0.6521, 0.8494, 0.636], ["Al", 0.942, 0.8821, 0.8194], ["O", 0.8216, 0.6918, 0.6372], ["Al", 0.2914, 0.0475, 0.8194], ["O", 0.8257, 0.9985, 0.6794], ["Al", 0.6904, 0.0215, 0.6544], ["Al", 0.5302, 0.158, 0.6597], ["O", 0.0518, 0.2459, 0.9072], ["Ga", 0.4982, 0.6765, 0.651], ["Al", 0.5595, 0.3295, 0.8318], ["N", 0.0054, 0.0301, 0.954], ["N", 0.8471, 0.3416, 0.9068], ["Ga", 0.5979, 0.9284, 0.9362], ["Ga", 0.4878, 0.7576, 0.7094], ["N", 0.6103, 0.7194, 0.6843], ["Al", 0.8304, 0.9173, 0.9333], ["Ga", 0.5681, 0.463, 0.7643], ["O", 0.2003, 0.8255, 0.8631], ["O", 0.3465, 0.139, 0.9594], ["O", 0.703, 0.8779, 0.9614], ["O", 0.7608, 0.9899, 0.7802], ["Al", 0.4314, 0.238, 0.7141], ["O", 0.2857, 0.416, 0.6768], ["Al", 0.9432, 0.9598, 0.7002], ["Al", 0.2976, 0.408, 0.7138], ["Ga", 0.6384, 0.9061, 0.8749], ["N", 0.8873, 0.7132, 0.845], ["O", 0.8175, 0.1598, 0.859], ["Al", 0.5069, 0.1602, 0.9434], ["Ga", 0.7399, 0.5834, 0.8184], ["O", 0.0069, 0.478, 0.6373], ["Al", 0.8682, 0.1898, 0.8945], ["O", 0.0688, 0.1709, 0.7708], ["O", 0.5031, 0.3935, 0.6914], ["Ga", 0.2571, 0.7536, 0.6626], ["N", 0.7191, 0.3748, 0.8514], ["Al", 0.7998, 0.0576, 0.8216], ["O", 0.5317, 0.0222, 0.9589], ["Al", 0.6469, 0.2789, 0.766], ["Ga", 0.9918, 0.1568, 0.658], ["Ga", 0.2275, 0.0311, 0.667], ["O", 0.308, 0.8371, 0.9216], ["O", 0.8389, 0.75, 0.791], ["O", 0.1015, 0.0801, 0.6835], ["N", 0.7505, 0.0078, 0.9093], ["Ga", 0.3843, 0.9399, 0.7202], ["O", 0.5197, 0.0102, 0.6401], ["Ga", 0.2505, 0.4894, 0.7695], ["Al", 0.666, 0.4927, 0.9457], ["O", 0.5317, 0.1747, 0.9063], ["Al", 0.9392, 0.6928, 0.6634], ["O", 0.8973, 0.8012, 0.684], ["O", 0.8804, 0.1694, 0.7312], ["O", 0.6825, 0.1524, 0.6799], ["O", 0.7788, 0.7723, 0.9118], ["Al", 0.4524, 0.5818, 0.8509], ["N", 0.6613, 0.4118, 0.7933], ["O", 0.8317, 0.1665, 0.6359], ["O", 0.279, 0.2422, 0.7238], ["N", 0.1876, 0.4061, 0.8072], ["O", 0.4949, 0.2672, 0.7488], ["O", 0.8688, 0.5228, 0.6806], ["O", 0.1413, 0.3026, 0.6339], ["Al", 0.0035, 0.3413, 0.7179], ["O", 0.1421, 0.6735, 0.8109], ["O", 0.5161, 0.4964, 0.963], ["O", 0.4644, 0.8204, 0.7891], ["N", 0.5326, 0.4922, 0.8315], ["N", 0.6706, 0.5121, 0.9062], ["Al", 0.3202, 0.6897, 0.925], ["O", 0.9551, 0.9883, 0.6363], ["O", 0.024, 0.4748, 0.8546], ["O", 0.1966, 0.3331, 0.962], ["Al", 0.1787, 0.8328, 0.899], ["Al", 0.9015, 0.0608, 0.7568], ["O", 0.488, 0.5075, 0.636], ["O", 0.3721, 0.6764, 0.8374], ["Al", 0.3957, 0.3621, 0.6587], ["Al", 0.1532, 0.4428, 0.6554], ["O", 0.505, 0.7495, 0.9206], ["Ga", 0.1654, 0.0085, 0.9428], ["Ga", 0.9866, 0.6634, 0.9459], ["O", 0.8858, 0.2139, 0.9599], ["Al", 0.2266, 0.411, 0.8943], ["Ga", 0.8584, 0.7417, 0.7516], ["O", 0.9802, 0.6962, 0.7334], ["N", 0.3875, 0.4318, 0.7716], ["Al", 0.0836, 0.7581, 0.8354], ["Al", 0.7922, 0.8327, 0.6561], ["O", 0.264, 0.8748, 0.7518], ["Ga", 0.146, 0.6794, 0.7328], ["N", 0.1415, 0.8259, 0.649]]}, "definitions": "The barrier for holes is the channel's valence edge less the insulator's, and that for electrons is the insulator's conduction edge less the channel's. By our own rule, the glass's valence edge passes over one filled level for every 20 anions, which in oxides usually puts it 0.2 to 0.7 eV under the highest, and with nitrogen can put it further. Its conduction edge passes over up to as many empty levels that are spread over fewer than ten atoms.", "run_times": ["r²SCAN and HSE06 on the channel's crystal (4 atoms): 11 s on 16 vCPUs (Intel Xeon).", "melt, quench and vibrations of the glass with PET-MAD, 6 runs (127 atoms): 2,342 to 5,694 s each on 4 vCPUs (AMD EPYC).", "r²SCAN relaxation of the glass in the DFT code, 6 runs (127 atoms): 128 to 380 s each on 16 vCPUs (AMD EPYC, Intel Xeon).", "levels of the glass in the DFT code, once with HSE06 and twice with dielectric-dependent PBE0, 6 runs (127 atoms): 164 to 456 s each on 16 vCPUs (AMD EPYC, Intel Xeon).", "melt and quench of the insulator on the channel with PET-MAD, 10 runs (314 atoms): 1,234 to 1,702 s each on 16 vCPUs (AMD EPYC).", "r²SCAN relaxation of the stack in the DFT code, 10 runs (404 atoms): 405 to 1,304 s each on 16 vCPUs (Intel Xeon)."]}